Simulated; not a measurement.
{"step": "Ir(cyclo[CH2CHCHCHCHCH])(MeCp)* → Ir(MeCp)* + cyclo[CH2CHCHCHCHCH]*", "abbreviations": {"MeCp": "methylcyclopentadienyl, C6H7"}, "face": "Ir(100)", "about": "Part of a network of reactions for the thermal atomic layer deposition of Ir on itself. The slab was cut from the crystal at rev-vdW-DF2's lattice (a = 3.859 Å), and is 7.7 Å thick, with its lowest 60% of atoms held. In rev-vdW-DF2 its surface energy is 22% above that of the lowest face that was tried, (111). In rev-vdW-DF2's tests of this slab with Cl, CO and an adatom, a finer k-mesh than the energies' moved an energy of adsorption by up to 0.009 eV (0.5%), a wider cell (where the site was the same) by 0.02 eV (0.9%), and more held layers by 0.06 eV (3.3%), where the percentages are of those energies' mean size. This face is as it was cut. A real clean Ir(100) takes on a denser, nearly hexagonal top layer, which many adsorbates undo, and which wasn't calculated.", "method": "Plane-wave PAW DFT in our DFT code. rev-vdW-DF2 made the structures and vibrations, from starts that learned potentials proposed, and r²SCAN+rVV10, optB88-vdW and RPBE are single points on those structures. optB88-vdW is close kin to rev-vdW-DF2, so their agreement shows little, and RPBE has no dispersion, so it binds large fragments too weakly. A star marks what is adsorbed. Each fragment is alone in its cell on a clean face, where a film that grows is crowded and rough. Energies are electronic, with no zero-point energy unless they say so. The slab is Ir125, with its lowest 75 atoms held, in a cell of 1.86 nm² by 25 Å, with a dipole correction. Its k-mesh is 2×2 shifted for structures and 3×3 shifted for energies, which are extrapolated from a Gaussian smearing of 0.2 eV. Each energy had a search for lower electronic states. rev-vdW-DF2's also tested for a magnet, and the other methods have spin only where it found one. Wavenumbers are with the slab held still, so by the reduced mass the stretch of a bond to one of its atoms is too low, by up to about half where that atom is much the lighter. Reactants and products are each at their lowest found, and apart, from runs that aren't among those timed here. Atoms count as bonded within 1.22 times the sum of their covalent radii plus 0.1 Å, and hollows of different stacking aren't told apart.", "search": "The learned potential PET-MAD began 32 scans, and refined the lowest, which it also tried at 24 other places. Another learned potential climbed from 32 copies of the lowest tops. DFT tried 2 of the lowest paths, and a lower one may exist. Moves between sites and conformers are taken to be faster than the step. One calculator jumped between all these structures, which is the likely cause of any warning on its trajectory's energy.", "known_errors": ["Against 15 barriers of small molecules on Ru, Rh, Ir and NiAl, derived from measurements (three are those of functionals that match molecular beams, one of them RPBE), the mean absolute error was 0.41 eV (46% of the mean size) in rev-vdW-DF2, 0.50 (55%) in r²SCAN+rVV10, 0.35 (39%) in optB88-vdW and 0.16 (18%) in RPBE. On average rev-vdW-DF2 put the 7 from the gas 0.56 eV (77%) too low, the 5 splittings on the surface 0.29 eV (31%) too low and the 3 recombinations 0.28 eV (22%) too high. In rev-vdW-DF2, 29 differences between them of over 0.2 eV (0.87 on average) were 58% off, and 86% had the right sign. So rev-vdW-DF2 missed our pass mark (0.2 eV and 25%, with differences under 50% off and 85% right in sign). RPBE met it. Trends between faces are barely tested. No measured case had a halogen, a precursor or a large ligand, or was on Mo or a silicide.", "In all 26 whole reactions that were checked against tabulated enthalpies (of metal halides, carbonyls and RuO₄), all four methods put the way from the gaseous precursor to the film too far uphill, by a mean 1.6 to 1.9 eV a molecule (47% to 57% of the mean size). Their spread doesn't show this error, and how it's shared among the steps is unknown.", "A random 162 steps were searched again on PET-MAD alone, about three times as hard and from another seed. In rev-vdW-DF2 its top was over 0.1 eV lower (about 14% of a typical barrier) in 24, and that much higher in 11. Only 10 of the lower ones were converged saddles that lead to the products, and those were at most 0.5 eV lower.", "As a test of the program alone, VASP made r²SCAN+rVV10 single points on the same structures for 1099 steps of smaller fragments without spin. Its barriers differed from our DFT code's by a mean 0.004 eV (0.6% of their mean size), and by at most 0.03."], "outcome": "The top is a saddle that was converged on DFT's forces, with a negative curvature along its mode. DFT relaxations from its two sides gave the structures before and after it. Those could stop at 0.05 eV/Å, so either may be a shelf and no true minimum. The Ir–C distance is already 2.64 Å in the minimum before this saddle, as such a bond is stretched in the reactant too.", "top_above_the_reactants_eV": {"rev-vdW-DF2": 0.41, "r²SCAN+rVV10": 0.44, "optB88-vdW": 0.37, "RPBE": 0.37, "range": "0.07 eV, 18% of their mean size (0.07 eV without RPBE)"}, "reaction_energy_eV": {"rev-vdW-DF2": -0.87, "r²SCAN+rVV10": -0.87, "optB88-vdW": -1.0, "RPBE": -1.75, "range": "0.88 eV, 78% of their mean size (0.13 eV without RPBE)", "signs": "agree"}, "rates": {"about": "By transition-state theory, at kT/h over the highest in free energy of the top and the two sides, with no tunnelling, diffusion or count of equivalent paths. Where two fragments meet, a constant is per site, and is to be multiplied by both coverages. The adsorbate's atoms vibrate harmonically on a rigid slab, with imaginary modes and those under 50 cm⁻¹ raised to that, which understates the entropy of what is loosely bound.", "°C": [200, 300, 400], "forward": {"rev-vdW-DF2_zero_point_change_to_the_top_eV": -0.01, "rev-vdW-DF2_prefactor_over_the_top_at_300_°C_per_s": "3.3e+12", "log10_rate_constant_per_s": {"rev-vdW-DF2": [8.2, 9.0, 9.5], "r²SCAN+rVV10": [7.9, 8.7, 9.3], "optB88-vdW": [8.6, 9.3, 9.8], "RPBE": [8.6, 9.3, 9.8], "range": [0.7, 0.6, 0.5], "range_without_RPBE": [0.7, 0.6, 0.5]}}, "backward": {"rev-vdW-DF2_zero_point_change_to_the_top_eV": -0.1, "rev-vdW-DF2_prefactor_over_the_top_at_300_°C_per_s": "5.9e+10", "log10_rate_constant_per_s": {"rev-vdW-DF2": [-1.8, 0.4, 1.9], "r²SCAN+rVV10": [-2.1, 0.2, 1.7], "optB88-vdW": [-2.8, -0.5, 1.2], "RPBE": [-10.7, -7.0, -4.4], "range": [8.9, 7.4, 6.3], "range_without_RPBE": [1.0, 0.9, 0.7]}}}, "in_rev-vdW-DF2": {"apart": {"Ir(cyclo[CH2CHCHCHCHCH])(MeCp)*": "Ir to 4 Ir; C to 1 Ir (×9)", "Ir(MeCp)*": "Ir to 4 Ir", "cyclo[CH2CHCHCHCHCH]*": "C to 1 Ir (×5)"}, "along_the_path": {"before": {"eV_against_the_top_on_the_structures_mesh": -0.4, "parting_Ir1–C19_Å": 2.64, "bonded": "Ir to 4 Ir; C to 1 Ir (×9)"}, "top": {"eV_against_the_top_on_the_structures_mesh": 0.0, "parting_Ir1–C19_Å": 3.31, "bonded": "Ir to 4 Ir; C to 1 Ir (×9)"}, "after": {"eV_against_the_top_on_the_structures_mesh": -0.06, "parting_Ir1–C19_Å": 3.66, "bonded": "Ir to 4 Ir; C to 1 Ir (×9)"}}, "at_the_top": {"bonds_to_the_slab_Å": {"Ir1–Ir(s)": [2.49, 2.53, 2.57, 2.61], "C6–Ir(s)": [2.27], "C9–Ir(s)": [2.22], "C11–Ir(s)": [2.12], "C13–Ir(s)": [2.12], "C15–Ir(s)": [2.2], "C17–Ir(s)": [2.16], "C19–Ir(s)": [2.41], "C24–Ir(s)": [2.15], "C26–Ir(s)": [2.21]}, "own_bonds_Å": {"C2–C6": 1.51, "Ir1–C7": 2.04, "C6–C7": 1.51, "C7–C9": 1.51, "C9–C11": 1.5, "C6–C13": 1.5, "C11–C13": 1.5, "C15–C17": 1.47, "C17–C19": 1.45, "C19–C21": 1.53, "C21–C24": 1.52, "C15–C26": 1.44, "C24–C26": 1.48}, "bader_charge_e": -0.35, "bader_charges_e": {"Ir1": 0.06, "C2": 0.03, "C6": -0.06, "C7": -0.13, "C9": -0.09, "C11": -0.1, "C13": -0.1, "C15": -0.09, "C17": -0.08, "C19": -0.11, "C21": 0.05, "C24": -0.08, "C26": -0.09}, "work_function_eV": {"clean": 5.81, "with_it": 4.6}, "d_band_centre_of_the_bonded_atoms_when_clean_eV": -2.03, "largest_move_of_a_slab_atom_Å": 0.25, "wavenumbers_cm-1": "50i 106 118 121 127 135 140 169 205 215 225 252 332 340 353 368 390 414 499 507 522 539 552 599 599 628 727 783 805 808 817 818 824 858 865 876 877 896 910 927 929 944 958 959 996 1005 1012 1045 1082 1092 1118 1140 1150 1170 1205 1218 1240 1265 1284 1314 1342 1349 1354 1381 1400 1417 1425 2784 2806 2874 2897 2963 2972 2979 2985 3008 3028 3031 3046 3050 3060", "structure_Å": "Ir1 0.00 0.00 1.67; C2 -2.47 -2.36 3.07; H3 -3.29 -2.94 2.62; H4 -2.31 -2.72 4.10; H5 -2.79 -1.31 3.12; C6 -1.19 -2.52 2.28; C7 0.02 -1.74 2.73; H8 0.04 -1.45 3.81; C9 1.22 -2.49 2.21; H10 2.18 -2.34 2.72; C11 0.79 -3.91 2.01; H12 1.29 -4.68 2.60; C13 -0.72 -3.92 2.02; H14 -1.20 -4.71 2.60; C15 4.50 3.36 2.19; H16 5.46 3.74 2.57; C17 4.31 1.90 2.16; H18 5.10 1.29 2.61; C19 2.95 1.41 2.18; H20 2.85 0.38 2.52; C21 1.91 2.38 2.74; H22 2.13 2.45 3.83; H23 0.87 1.98 2.67; C24 1.99 3.77 2.14; H25 1.30 4.47 2.64; C26 3.39 4.26 2.15; H27 3.55 5.30 2.46; Ir(s) -1.38 -1.60 0.21; Ir(s) -1.37 1.29 0.04; Ir(s) 1.47 -1.58 0.20; Ir(s) 1.47 1.24 0.02; Ir(s) 1.41 -4.25 0.01; Ir(s) -1.29 -4.25 0.01; Ir(s) 4.21 4.03 0.11; Ir(s) 4.17 1.23 0.11; Ir(s) 1.45 3.94 0.07"}}, "notes": ["Whatever has over nine atoms other than H is in a wider cell than the rest. Each energy is taken against its own cell's clean slab."], "doubts": ["Some of these results are doubtful; see the notes after them."], "notes_on_the_results": {"doubts": ["Ir(cyclo[CH2CHCHCHCHCH])(MeCp)* is 0.29 eV higher in rev-vdW-DF2 in the lowest pose found with no bond past the usual limit.", "Ir(cyclo[CH2CHCHCHCHCH])(MeCp)* has a ring that lies on the slab, and holds its Ir by only one carbon, so it's well on the way to splitting."]}, "run_times": ["a search for a fragment's poses with the learned potential PET-MAD (152 atoms): 1,914 s on 16 vCPUs (AMD EPYC).", "a search for a step's saddles with the learned potential PET-MAD (152 atoms): 2,873 s on 16 vCPUs (Intel Xeon).", "rev-vdW-DF2 search for a saddle and its ends in our DFT code, with the learned potential PET-MAD choosing the steps, 3 runs (152 atoms): 1,376 to 1,999 s each on 16 vCPUs (AMD EPYC, Intel Xeon).", "rev-vdW-DF2 relaxation of a slab in our DFT code (125 atoms): 186 s on 16 vCPUs (Intel Xeon).", "a run of our DFT code that needed more memory, 2 runs (125 to 152 atoms): 450 to 605 s each on 16 vCPUs (Intel Xeon).", "rev-vdW-DF2 single point on a slab in our DFT code, with a search for lower electronic states, 2 runs (125 to 152 atoms): 462 to 863 s each on 32 vCPUs (AMD EPYC, Intel Xeon).", "r²SCAN+rVV10 single point on a slab in our DFT code, with a search for lower electronic states, 2 runs (125 to 152 atoms): 405 to 426 s each on 16 vCPUs (AMD EPYC).", "optB88-vdW single point on a slab in our DFT code, with a search for lower electronic states, 2 runs (125 to 152 atoms): 155 to 200 s each on 16 vCPUs (AMD EPYC).", "RPBE single point on a slab in our DFT code, with a search for lower electronic states, 2 runs (125 to 152 atoms): 231 to 473 s each on 16 vCPUs (Intel Xeon).", "rev-vdW-DF2 single point on a slab in our DFT code, with a search for lower electronic states (125 atoms): 291 s on 16 vCPUs (Intel Xeon).", "searches for saddles and their ends with a learned potential, and not DFT (152 atoms): 40 s on one shared H100.", "rev-vdW-DF2 force constants of an adsorbate by finite differences in our DFT code, 5 runs (152 atoms): 1,464 to 2,531 s each on 16 vCPUs (AMD EPYC, Intel Xeon)."]}